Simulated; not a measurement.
{"formula": "NaV6O11", "space_group": "Cmc2_1", "property": "refractive index and optical absorption", "method": {"name": "r²SCAN+U by independent particles, moved to HSE06's gap, without excitons, local fields, phonons or spin–orbit coupling", "program": "dft", "known_error": "We have no test on magnets, and in our tests on 54 other crystals with direct gaps over 1.2 eV, it missed the refractive index measured below the gap by 3% on average."}, "notes": ["HSE06 can hold up moments and open a false gap in a compound that is really a metal, as many with one d electron or a mixed valence are.", "The onsets share the error of HSE06's gap. In our tests on seven magnetic oxides of Ti or V, HSE06's gap was 0.9 to 2.2 eV wider than the measured one.", "Coordinates of k are in the reciprocal axes of the conventional cell.", "The remaining notes are on the crystal's structure and ground state.", "In our tests on oxides, the gap in r²SCAN with a U missed measured ones by 0.5 eV on average, and was about as often too wide as too narrow.", "r²SCAN+U can choose the wrong magnetic order, or give one to a crystal that really has none."], "caution": "Some of these results are doubtful; see the notes after them.", "structure": {"cell": {"a": 5.7, "b": 10.143, "c": 13.044}, "sites": [["Na", "4a", 0, 0.157, 0.0069], ["V", "4a", 0, 0.0063, 0.2634], ["V", "4a", 0, 0.1682, 0.5142], ["V", "4a", 0, 0.5021, 0.9104], ["V", "4a", 0, 0.5021, 0.6178], ["V", "8b", 0.2592, 0.2534, 0.2655], ["O", "4a", 0, 0.1582, 0.6755], ["O", "4a", 0, 0.165, 0.3528], ["O", "4a", 0, 0.3276, 0.8471], ["O", "4a", 0, 0.3196, 0.1879], ["O", "4a", 0, 0.339, 0.5173], ["O", "8b", 0.2309, 0.4297, 0.0159], ["O", "8b", 0.2342, 0.0862, 0.8446], ["O", "8b", 0.2477, 0.0832, 0.1905]], "relaxed_in": "r²SCAN+U (U = 1 eV on V)", "starting_structure": "a calculated one from the Materials Project"}, "values": {"refractive_index_at_long_wavelengths": 2.85, "electronic_permittivity": 8.14, "refractive_index_at_589_nm": 2.82, "refractive_index_at_589_nm_by_polarisation": {"along a": 2.95, "along b": 2.74, "along c": 2.77}, "birefringence_at_long_wavelengths": 0.497, "birefringence_at_589_nm": 0.204, "abbe_number": null, "onset_of_direct_absorption_at_1_per_μm_eV": 1.45, "onset_above_band_gap_eV": 0.03, "onset_of_direct_absorption_at_10_per_μm_eV": 1.53, "direct_absorption_at_589_nm_per_μm": 26, "efficiency_of_an_ideal_solar_cell_0.5_μm_thick_by_direct_absorption_percent": 32.0}, "ground_state": {"method": "r²SCAN+U", "program": "dft", "energy_above_hull_meV_per_atom": 27, "magnetic_order": "ferromagnetic"}, "notes_on_the_results": {"notes": ["Every transition is moved up by 0.89 eV, which makes the least direct gap 1.43 eV, as in HSE06. That is also its band gap, to within 0.02 eV.", "The transition across r²SCAN+U's least direct gap, at a point near k = (0.63, 0, 0), is forbidden or nearly so: its Kane energy 2|p|²/m is under 0.01 eV. No transition at that point up to 3.0 eV higher has a mean Kane energy of 1 eV. But absorption is strong just above that gap, so the transition across the least direct gap doesn't describe the edge.", "The polarisations' onsets lie close together: their spread, from where one reaches 1 per μm to where all do, is 0.02 eV.", "Up to 8 eV, the mean ε₂, smoothed by 0.1 eV, has peaks of 8.5 at 1.8 eV, 2.1 at 3.4 eV and 5.6 at 5.6 eV.", "Light of 589 nm lies above the direct gap, so the index there is the real part of a complex one, which we haven't tested and which can change fast with the wavelength. The mean index doesn't rise from 656 nm to 486, where it is 3.01 and 2.02, so it has no Abbe number.", "Sunlight (AM1.5G) offers 32.3 mA/cm² above the band gap of 1.42 eV, of which a film 500 nm thick on a mirror, with no reflection at its front, absorbs 31.1. With only the radiative loss of a perfect absorber with that gap, a film's efficiency would be 32.0%. That is as uncertain as the absorption near the edge.", "The shift exceeds the gap that it corrects, so the strength of the absorption near the edge is uncertain. Where that absorption is strong, the index is uncertain too, even at long wavelengths. In a magnet one shift for all transitions is crude, and those within an ion's own shell, which colour many such crystals, are missing."]}, "run_times": {"this_property": ["HSE06 single point with band energies, 2 runs (36 atoms, 24 k-points, spin-polarised): 3.2 min (bands at 1 k-point) and 3.5 min (bands at 6 k-points) on 16 vCPUs (AMD EPYC).", "r²SCAN+U single point with independent-particle optics (36 atoms, 147 k-points, 312 bands, k·p interpolation between the k-points, spin-polarised): 3.9 min on 16 vCPUs (AMD EPYC).", "r²SCAN+U single point with independent-particle optics (36 atoms, 147 k-points, 1 k-point for the optics, 104 empty bands, spin-polarised): 4.0 min on 16 vCPUs (AMD EPYC).", "Together these used 3.9 vCPU-hours."]}}